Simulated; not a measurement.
{"formula": "Ca3AlP3", "space_group": "Pnma", "property": "point defect", "of": {"defect": "interstitial P"}, "method": {"name": "HSE06 supercell at one k-point, with the atoms held where r²SCAN left them after a search in PBEsol, and corrected for its size", "program": "VASP 6.6.1, with our DFT code for the band gap and the permittivities, and pydefect 0.10.1 for the correction"}, "notes": ["Charges from +3 to −3 were calculated, in a supercell of 84 atoms whose images lie 12.0 Å apart. There, at one mean-value k-point, away from Γ, VASP relaxed 23 defect structures with PBEsol, and then, with r²SCAN, the best at each charge that the defect held. A relaxation stops, often at its first step in the second functional, once it is predicted to gain under 4 meV more in the first or 8 meV in the second, and that gain is counted. One that runs out of steps may have up to 50 meV left. The size correction (after Kumagai and Oba) uses a static permittivity of 15.0 to 16.9 by axis.", "Each charge's spin was chosen at a k-point that splits degenerate levels, and in PBEsol unless another came close there, so a higher one may be the true one. Only its likeliest places were calculated, so a lower one may have been missed. Only the nearest neighbours are listed, so longer bonds may be left out.", "The remaining notes are on the crystal's structure and ground state.", "The gap in r²SCAN is typically 20 to 30% too narrow, by our tests."], "caution": "Some of these results are doubtful; see the notes after them.", "structure": {"cell": {"a": 11.985, "b": 4.072, "c": 13.081}, "sites": [["Ca", "4c", 0.0716, 0.25, 0.1043], ["Ca", "4c", 0.2732, 0.25, 0.2902], ["Ca", "4c", 0.3548, 0.25, 0.001], ["Al", "4c", 0.0568, 0.25, 0.7027], ["P", "4c", 0.0414, 0.25, 0.3506], ["P", "4c", 0.0976, 0.25, 0.8822], ["P", "4c", 0.24, 0.25, 0.6271]], "relaxed_in": "r²SCAN", "starting_structure": "a calculated one from the Alexandria database"}, "values": {"host_band_gap_eV": 1.56, "stable_charges": [3, 2, 1, 0, -1], "further_charges_may_be_stable": true, "transition_levels": [{"charges": "+3/+2", "above_valence_band_eV": 0.32, "below_conduction_band_eV": 1.24}, {"charges": "+2/+1", "above_valence_band_eV": 0.35, "below_conduction_band_eV": 1.21}, {"charges": "+1/0", "above_valence_band_eV": 0.82, "below_conduction_band_eV": 0.74}, {"charges": "0/-1", "above_valence_band_eV": 1.02, "below_conduction_band_eV": 0.54}]}, "ground_state": {"method": "r²SCAN", "program": "our DFT code", "energy_above_hull_meV_per_atom": 0, "magnetic_order": "none"}, "notes_on_the_results": {"notes": ["VASP then ran HSE06 on five of the defect's structures and on the perfect cell, with the atoms held. Those are the states that were stable in r²SCAN or might become so, and the hybrid hasn't tested any other charge. The valence-band top is the perfect cell's highest level, moved by r²SCAN's step from its k-point to the true top, and the gap of 1.6 eV is HSE06's by our DFT code.", "As the Fermi level rises through the gap, the defect's charge goes from +3 to +2, then +1, then 0, then −1. (+3/+2) lies 0.32 eV above the valence-band top and 1.24 eV below the conduction-band bottom. (+2/+1) lies 0.35 eV above the valence-band top and 1.21 eV below the conduction-band bottom. (+1/0) lies 0.82 eV above the valence-band top and 0.74 eV below the conduction-band bottom. (0/−1) lies 1.02 eV above the valence-band top and 0.54 eV below the conduction-band bottom.", "Counting from the valence-band top, the study from r²SCAN's energies, in the same gap, has (+3/+2) at 0.25 eV; (+2/+1) at 0.35 eV; (+1/0) at 0.82 eV; (0/−1) at 1.09 eV.", "At a charge of −1, it has 1 P at 2.16 Å. At a charge of 0, with one unpaired electron and 39% of the atoms' spin on one P, it has 1 P at 2.17 Å. At a charge of +1, it has 3 P at 2.44 Å and 1 Ca at 2.72 Å. At a charge of +2, with one unpaired electron and 71% of the atoms' spin on four P, it has 3 P at 2.36 Å and 1 Ca at 2.70 Å. At a charge of +3, it has 3 P at 2.22 to 2.26 Å and 1 Ca at 2.67 Å.", "The search stops at a charge of +3, though the defect has more electrons to lose. So a level may be missing where the Fermi level is low. Not every starting structure settled in the search for a distortion that traps an electron at a charge of +1, so a lower state at a charge of 0 may have been missed.", "The charges +2 and 0 are stable by 0.10 eV at most, which is within this method's error, so they may not all be stable.", "The remaining notes are on the crystal's structure and ground state.", "Learned potentials relaxed some other structures of this formula and put them higher, and DFT didn't calculate them, so one may still be lower."], "on_the_method": {"known_error": "This sort of defect wasn't checked systematically, but donors' levels deeper than 0.1 eV were 0.3 eV from measured ones on average, and anion vacancies' 0.5 eV."}}, "run_times": {"this_property": ["Our DFT code, r²SCAN single point (28 atoms, 20 k-points): 18 s on 4 vCPUs (AMD EPYC).", "Our DFT code, HSE06 single point (28 atoms, 24 k-points): 2.5 min on 32 vCPUs (AMD EPYC).", "Our DFT code, r²SCAN single point with band energies (28 atoms, 32 k-points, bands at 4 k-points): 25 s on 4 vCPUs (AMD EPYC).", "Our DFT code, r²SCAN DFPT Γ-point phonons, permittivity and Born charges with their ground state (28 atoms, 40 k-points, further k-points of its own for the field's response): 2.8 min on 16 vCPUs (AMD EPYC).", "pydefect, finite-size charge corrections, 37 runs: 2 to 4 s each on 4 vCPUs, summing to 93 s.", "Its runs, timed or not, include those on the perfect crystal, and the semilocal search for the defect's structures."]}}